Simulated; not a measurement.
{"formula": "Zr3TiSb2", "space_group": "Immm", "property": "plasma frequency and Fermi velocity", "method": {"name": "r²SCAN", "program": "The DFT code and BoltzTraP2 26.3.1", "known_error": "In our tests on 28 metals, its plasma frequencies missed the measured ones by 13% in the median and were mostly too high, most of all in the magnets Fe and FeSn, at 1.7 and 2.6 times the measured."}, "notes": ["BoltzTraP2 interpolated the bands from 1828 irreducible k-points. The sums over the Fermi surface are at 300 K, without spin–orbit coupling. The plasma frequency is Drude's, unscreened. All electrons are taken to have one mean free path λ, which isn't calculated. Correlations that make electrons heavier are left out.", "These are the figures of the magnetic order that is given, and can change much with that order."], "caution": "The crystal's structure or ground state is in some doubt; see the notes after the results.", "structure": {"cell": {"a": 3.953, "b": 4.213, "c": 15.644}, "sites": [["Zr", "2a", 0, 0, 0], ["Zr", "4j", 0.5, 0, 0.176], ["Ti", "2c", 0.5, 0.5, 0], ["Sb", "4j", 0.5, 0, 0.3645]], "relaxed_in": "r²SCAN", "starting_structure": "a calculated one from the Alexandria database"}, "values": {"plasma_frequency_eV": 2.18, "rms_fermi_velocity_1e5_m_per_s": 3.38, "resistivity_times_mean_free_path_1e-16_ohm_m2": 38.7, "lowest_plasma_frequency_eV": 2.1, "highest_plasma_frequency_eV": 2.27, "resistivity_times_mean_free_path_along_best_axis_1e-16_ohm_m2": 38.2, "resistivity_times_mean_free_path_along_worst_axis_1e-16_ohm_m2": 39.1}, "ground_state": {"method": "r²SCAN", "program": "dft", "energy_above_hull_meV_per_atom": 0, "magnetic_order": "antiferromagnetic"}, "notes_on_the_results": {"notes": ["The plasma frequency is 2.27 eV along a, 2.16 along b and 2.10 along c, with a root mean square of 2.18. On their own k-mesh, these sums have 0.35 states per eV and atom at the Fermi level.", "The resistivity times λ is 38.2 × 10⁻¹⁶ Ω m² along c, 38.9 along a and 39.1 along b, with a harmonic mean of 38.7.", "The remaining notes are on the crystal's structure and ground state.", "Only some starts reach its moments, and DFT often gives such a metal moments that the real one lacks, so this one's may not be real."]}, "run_times": {"this_property": ["r²SCAN single point with band energies, 9 runs (12 atoms, 405 k-points, spin-polarised): from 42 s (bands at 257 k-points) to 89 s (bands at 609 k-points) on 16 vCPUs (AMD EPYC), summing to 11 min.", "BoltzTraP2, band interpolation and Boltzmann transport, 4 runs (12 atoms, 14 bands): from 4 s (82 irreducible k-points) to 16 s (1,828 irreducible k-points) on 4 vCPUs (Intel Xeon), summing to 30 s.", "Together these used 2.9 vCPU-hours."]}}